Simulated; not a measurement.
{"formula": "MnSnO3", "space_group": "R-3", "property": "effective masses", "method": {"name": "r²SCAN+U without spin–orbit coupling or phonons, as the bare bands' conductivity masses, averaged over each edge's carriers at 300 K", "program": "The DFT code and BoltzTraP2 26.3.1"}, "notes": ["A carrier's mass is the harmonic mean over directions.", "The distance to the next band is the least at one k-point, among the states within 0.1 eV of the edge.", "The moments are held in their order, which a real crystal may have lost at 300 K. Another order, even of nearly the same energy, can halve or double a heavy mass.", "These masses can depend strongly on the U, and with the same U two codes differed by a quarter in one of our tests. Real carriers in such a crystal may hop as small polarons, which are left out.", "Coordinates of k are in the reciprocal axes of the conventional cell.", "The remaining notes are on the crystal's structure and ground state.", "In our tests on oxides of divalent Mn or Ni, the gap in r²SCAN with a U was mostly too narrow, by up to 1.8 eV.", "r²SCAN+U can choose the wrong magnetic order, or give one to a crystal that really has none."], "caution": "Some of these results are doubtful; see the notes after them.", "values": {"electron_mass_mₑ": 0.3, "electron_masses_by_direction_mₑ": {"in the ab plane": 0.29, "along c": 0.32}, "electron_density_of_states_mass_mₑ": 0.29, "effective_density_of_conduction_states_at_300_K_per_cm3": 3.9e+18, "conduction_bottom_at": "Γ", "distance_to_the_next_conduction_band_of_its_spin_eV": 3.29, "hole_mass_mₑ": 3.8, "hole_masses_by_direction_mₑ": {"in the ab plane": 6.5, "along c": 2.1}, "hole_density_of_states_mass_mₑ": 6.1, "effective_density_of_valence_states_at_300_K_per_cm3": 3.7e+20, "valence_top_at": "near k = (0, 0, 0.44)", "distance_to_the_next_valence_band_of_its_spin_eV": 0.0}, "structure": {"cell": {"a": 5.377, "c": 14.504}, "sites": [["Mn", "6c", 0, 0, 0.137], ["Sn", "6c", 0, 0, 0.3486], ["O", "18f", 0.0174, 0.3088, 0.254]], "relaxed_in": "r²SCAN+U (U = 1.7 eV on Mn)", "starting_structure": "a measured one from the Crystallography Open Database"}, "ground_state": {"method": "r²SCAN+U", "program": "dft", "energy_above_hull_meV_per_atom": 1, "magnetic_order": "antiferromagnetic"}, "notes_on_the_results": {"on_the_method": {"known_error": "We have no test on magnets or on bands as narrow as its holes', whose masses depend strongly on the functional and the U, and whose real carriers often hop as small polarons."}}, "run_times": {"this_property": ["r²SCAN+U single point with band energies, 5 runs (10 atoms, 7×7×7 k-mesh, spin-polarised): from 18 s (bands at 238 k-points) to 72 s (bands at 320 k-points) on 16 vCPUs, summing to 3.3 min.", "BoltzTraP2, band interpolation and Boltzmann transport (10 atoms, 6 bands, 576 irreducible k-points): 9 s on 4 vCPUs (Intel Xeon).", "Together these used 53 vCPU-minutes."]}}